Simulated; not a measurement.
{"formula": "La3Co", "space_group": "Pnma", "property": "orbital make-up of the electronic states", "method": {"name": "r²SCAN, with Löwdin's projections of the states", "program": "our DFT code", "known_error": "In our tests on 61 crystals, our DFT code and VASP agreed within 0.05 eV on a centre and 1 point on a share nine times in ten, but another choice of orbitals often changes a share by 10 to 60% of itself, and typically moves a centre by 0.1 eV, or by 0.3 for an early metal's d and 0.7 for a metal's p."}, "notes": ["Our DFT code projects the states on free atoms' orbitals, made orthogonal by Löwdin's method, and our own script averages over energy, so counts and shares are approximate.", "A shell's centre is the mean energy of the middle 80% of its filled states, over all its element's atoms, and its marks are the means around their 10% and 90% points. Its count includes its share of the bonds, so a formally empty shell has one too.", "Energies are from the Fermi level, and states are counted down to −12 eV, or −17 for La 5d. A shell may have gaps between its marks, so its centre is a mean and needn't be a level. Weight in a distant band can pull a mark far out, and the centre too.", "Densities of states are of both spins, and are converged to about 5%, except beside narrow peaks and in dips. Those at the Fermi level are averaged over about 0.1 eV, so beside a steep edge they take in its tail.", "The rest of the states lies in shells that aren't named, such as most elements' outer s, or in no orbital, as between the atoms. Most metals' empty p shells aren't projected on, so their neighbours' counts and shares take in part of that weight.", "The d shell of La is wide enough to take in part of the neighbours' states, so its weight in the filled states and at the Fermi level can be too high.", "The f shell of La is empty in the free atom, so its count is mixed in from other states, and its weight in the filled states and at the Fermi level depends much on the projection.", "The remaining notes are on the crystal's structure and ground state.", "r²SCAN puts the magnetic metals Cr, Fe and Co too low in energy beside many of their compounds, so one that has been made can seem unstable, most of all where that element is among its competing phases."], "caution": "The crystal's structure or ground state is in some doubt; see the notes after the results.", "values": {"filled_shells": {"La 5d": {"electrons_per_atom": 2.3, "centre_eV": -1.37, "lower_mark_eV": -2.5, "upper_mark_eV": -0.3}, "La 4f": {"electrons_per_atom": 0.2, "centre_eV": -1.27, "lower_mark_eV": -2.2, "upper_mark_eV": -0.2}, "Co 3d": {"electrons_per_atom": 7.9, "centre_eV": -1.71, "lower_mark_eV": -2.3, "upper_mark_eV": -0.9}}, "states_at_the_fermi_level_per_eV_per_atom": 0.94, "mean_states_per_eV_per_atom_in_ranges_from_the_fermi_level": {"−1.5 to 0 eV": 1.29, "−0.3 to 0 eV": 0.97, "0 to 0.3 eV": 1.02, "0 to 1.5 eV": 1.28}, "shares_at_the_fermi_level_percent": {"La 5d": 65, "Co 3d": 13, "La 4f": 7, "the rest": 15}, "states_at_the_fermi_level_per_eV_per_atom_of_its_element": {"La 5d": 0.82, "La 4f": 0.085, "Co 3d": 0.49}}, "structure": {"cell": {"a": 7.027, "b": 10.043, "c": 6.788}, "sites": [["La", "4c", 0.0777, 0.25, 0.1294], ["La", "8d", 0.1451, 0.0681, 0.672], ["Co", "4c", 0.3658, 0.25, 0.9526]], "relaxed_in": "r²SCAN", "starting_structure": "a calculated one from the Materials Project"}, "ground_state": {"method": "r²SCAN", "program": "our DFT code", "energy_above_hull_meV_per_atom": 29, "magnetic_order": "ferromagnetic"}, "notes_on_the_results": {"notes": ["Within 1.5 eV of the Fermi level the density of states, per eV and atom and averaged over about 0.1 eV, is highest (2.43) at the lower end of that range. Within 1.5 eV of the Fermi level it is lowest (0.90) at −0.35 eV.", "The remaining notes are on the crystal's structure and ground state.", "DFT often gives a metal weak moments that the real one lacks, so this one's may not be real."]}, "run_times": {"this_property": ["Our DFT code, r²SCAN single point with density of states, 2 runs (16 atoms, 120 k-points, 700-point k-mesh for the density of states, spin-polarised): 3.3 to 4.0 min each on 16 vCPUs (AMD EPYC)."]}}